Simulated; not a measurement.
{"formula": "KCdFeCl5", "space_group": "C2/c", "property": "refractive index and optical absorption", "method": {"name": "r²SCAN+U+rVV10 by independent particles, moved to HSE06's gap, without excitons, local fields, phonons or spin–orbit coupling", "program": "dft", "known_error": "We have no test on magnets, and in our tests on 54 other crystals with direct gaps over 1.2 eV, it missed the refractive index measured below the gap by 3% on average."}, "notes": ["In a magnet one shift for all transitions is crude, and those within an ion's own shell, which colour many such crystals, are missing.", "The onsets share the error of HSE06's gap. In our tests on 44 magnetic insulators of 3d metals, HSE06 missed the measured gap, mostly an edge of absorption, by 0.7 eV on average, and was usually too wide.", "The remaining notes are on the crystal's structure and ground state.", "In our tests on five chlorides and bromides, the gap in r²SCAN with a U was up to 1.5 eV too narrow.", "r²SCAN+U+rVV10 can choose the wrong magnetic order, or give one to a crystal that really has none."], "caution": "Some of these results are doubtful; see the notes after them.", "structure": {"cell": {"a": 8.541, "b": 11.654, "c": 9.234, "beta": 111.34}, "sites": [["K", "4e", 0, 0.3495, 0.25], ["Cd", "4a", 0, 0, 0], ["Fe", "4e", 0, 0.6828, 0.25], ["Cl", "4e", 0, 0.0856, 0.25], ["Cl", "8f", 0.1218, 0.2046, 0.6134], ["Cl", "8f", 0.1788, 0.4316, 0.9486]], "relaxed_in": "r²SCAN+U+rVV10 (U = 2.5 eV on Fe)", "starting_structure": "a calculated one from the Alexandria database"}, "values": {"refractive_index_at_long_wavelengths": 1.74, "electronic_permittivity": 3.03, "refractive_index_at_589_nm": 1.77, "refractive_index_at_589_nm_by_polarisation": {"nearly perpendicular to the bc plane": 1.76, "along b": 1.78, "at 6° from c": 1.78}, "birefringence_at_long_wavelengths": 0.025, "birefringence_at_589_nm": 0.027, "abbe_number": 31, "onset_of_direct_absorption_at_1_per_μm_eV": 3.81, "onset_above_band_gap_eV": 0.24, "onset_of_direct_absorption_at_10_per_μm_eV": 5.22, "direct_absorption_at_589_nm_per_μm": 0, "efficiency_of_an_ideal_solar_cell_0.5_μm_thick_by_direct_absorption_percent": 0.3}, "ground_state": {"method": "r²SCAN+U+rVV10", "program": "dft", "energy_above_hull_meV_per_atom": 51, "magnetic_order": "antiferromagnetic"}, "notes_on_the_results": {"notes": ["Every transition is moved up by 0.61 eV, which makes the least direct gap 3.63 eV, as in HSE06. The band gap in HSE06 is 3.57 eV, and without phonons nothing is absorbed between the two.", "The transition across r²SCAN+U+rVV10's least direct gap is forbidden or nearly so: its Kane energy 2|p|²/m is under 0.01 eV. The first transition at that point whose mean Kane energy is 1 eV or more lies 2.79 eV higher.", "Some polarisation reaches 1 per μm at 3.79 eV, but from 4.23 to 4.66 eV none does, and only at 4.71 eV do they all. The first polarisation lies along b and the last nearly perpendicular to the bc plane, 90° apart. In between, the strongest absorption falls back to 0.03 per μm, at 4.28 eV.", "Up to 11 eV, the mean ε₂, smoothed by 0.1 eV, has peaks of 0.28 at 4.0 eV and 3.8 at 9.2 eV.", "A weaker band lies below the main absorption, and the onset at 1 per μm may be either's."]}, "run_times": {"this_property": ["HSE06 single point with band energies (32 atoms, 8 k-points, bands at 7 k-points, spin-polarised): 1.9 min on 32 vCPUs (Intel Xeon).", "r²SCAN+U+rVV10 single point with independent-particle optics (32 atoms, 48 k-points, 24-point k-mesh for the optics, 333 bands, k·p interpolation between the k-points, spin-polarised): 3.4 min on 16 vCPUs (Intel Xeon).", "r²SCAN+U+rVV10 single point with independent-particle optics (32 atoms, 48 k-points, 1 k-point for the optics, 86 empty bands, spin-polarised): 2.6 min on 16 vCPUs (Intel Xeon).", "Together these used 2.6 vCPU-hours."]}}